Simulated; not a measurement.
{"step": "RuO* → Ru* + O*", "face": "Ru(10-15)", "about": "Part of a network of reactions for the thermal atomic layer deposition of Ru on itself. The slab was cut from the crystal at rev-vdW-DF2's lattice (a = 2.711, c = 4.276 Å), and is 7.2 Å thick, with its lowest 50% of atoms held. It has narrow (0001) terraces, between steps of both close-packed sorts. In rev-vdW-DF2's tests of this slab with Cl, CO and an adatom, a finer k-mesh than the energies' moved an energy of adsorption by up to 0.01 eV (0.6%), a wider cell (where the site was the same) by 0.01 eV (0.6%), and more held layers by 0.13 eV (7.0%), where the percentages are of those energies' mean size.", "method": "Plane-wave PAW DFT in our DFT code. rev-vdW-DF2 made the structures and vibrations, from starts that learned potentials proposed, and r²SCAN+rVV10, optB88-vdW and RPBE are single points on those structures. optB88-vdW is close kin to rev-vdW-DF2, so their agreement shows little, and RPBE has no dispersion, so it binds large fragments too weakly. A star marks what is adsorbed. Each fragment is alone in its cell on a clean face, where a film that grows is crowded and rough. Energies are electronic, with no zero-point energy unless they say so. The slab is Ru80, with its lowest 40 atoms held, in a cell of 1.35 nm² by 22.5 Å, with a dipole correction. Its k-mesh is 2×2 shifted for structures and 3×3 for energies, which are extrapolated from a Gaussian smearing of 0.2 eV. Each energy had a search for lower electronic states. rev-vdW-DF2's also tested for a magnet, and the other methods have spin only where it found one. Wavenumbers are with the slab held still, so by the reduced mass the stretch of a bond to one of its atoms is too low, by up to about half where that atom is much the lighter. Reactants and products are each at their lowest found, and apart, from runs that aren't among those timed here. Atoms count as bonded within 1.22 times the sum of their covalent radii plus 0.1 Å, and hollows of different stacking aren't told apart.", "search": "The learned potential PET-MAD began 18 scans and 40 guesses with the bonds half made, and refined the lowest, which it also tried at 24 other places. Another learned potential climbed from 32 copies of the lowest tops. DFT tried 2 of the lowest paths, and a lower one may exist. Moves between sites and conformers are taken to be faster than the step. One calculator jumped between all these structures, which is the likely cause of any warning on its trajectory's energy.", "known_errors": ["Against 15 barriers of small molecules on Ru, Rh, Ir and NiAl, derived from measurements (three are those of functionals that match molecular beams, one of them RPBE), the mean absolute error was 0.41 eV (46% of the mean size) in rev-vdW-DF2, 0.50 (55%) in r²SCAN+rVV10, 0.35 (39%) in optB88-vdW and 0.16 (18%) in RPBE. On average rev-vdW-DF2 put the 7 from the gas 0.56 eV (77%) too low, the 5 splittings on the surface 0.29 eV (31%) too low and the 3 recombinations 0.28 eV (22%) too high. In rev-vdW-DF2, 29 differences between them of over 0.2 eV (0.87 on average) were 58% off, and 86% had the right sign. So rev-vdW-DF2 missed our pass mark (0.2 eV and 25%, with differences under 50% off and 85% right in sign). RPBE met it. Trends between faces are barely tested. No measured case had a halogen, a precursor or a large ligand, or was on Mo or a silicide.", "In all 26 whole reactions that were checked against tabulated enthalpies (of metal halides, carbonyls and RuO₄), all four methods put the way from the gaseous precursor to the film too far uphill, by a mean 1.6 to 1.9 eV a molecule (47% to 57% of the mean size). Their spread doesn't show this error, and how it's shared among the steps is unknown.", "A random 162 steps were searched again on PET-MAD alone, about three times as hard and from another seed. In rev-vdW-DF2 its top was over 0.1 eV lower (about 14% of a typical barrier) in 24, and that much higher in 11. Only 10 of the lower ones were converged saddles that lead to the products, and those were at most 0.5 eV lower.", "As a test of the program alone, VASP made r²SCAN+rVV10 single points on the same structures for 1099 steps of smaller fragments without spin. Its barriers differed from our DFT code's by a mean 0.004 eV (0.6% of their mean size), and by at most 0.03."], "outcome": "The top is a saddle that was converged on DFT's forces, with a negative curvature along its mode. DFT relaxations from its two sides gave the structures before and after it. Those could stop at 0.05 eV/Å, so either may be a shelf and no true minimum.", "top_above_the_reactants_eV": {"rev-vdW-DF2": 0.81, "r²SCAN+rVV10": 0.87, "optB88-vdW": 0.76, "RPBE": 0.81, "range": "0.11 eV, 14% of their mean size (0.11 eV without RPBE)"}, "reaction_energy_eV": {"rev-vdW-DF2": -0.02, "r²SCAN+rVV10": -0.02, "optB88-vdW": -0.04, "RPBE": -0.05, "range": "0.03 eV, of values near zero (0.02 eV without RPBE)", "signs": "too near zero to tell"}, "rates": {"about": "By transition-state theory, at kT/h over the highest in free energy of the top and the two sides, with no tunnelling, diffusion or count of equivalent paths. Where two fragments meet, a constant is per site, and is to be multiplied by both coverages. The adsorbate's atoms vibrate harmonically on a rigid slab, with imaginary modes and those under 50 cm⁻¹ raised to that, which understates the entropy of what is loosely bound.", "°C": [200, 300, 400], "forward": {"rev-vdW-DF2_zero_point_change_to_the_top_eV": -0.02, "rev-vdW-DF2_prefactor_over_the_top_at_300_°C_per_s": "8.0e+12", "log10_rate_constant_per_s": {"rev-vdW-DF2": [4.5, 6.0, 7.0], "r²SCAN+rVV10": [3.8, 5.4, 6.6], "optB88-vdW": [5.0, 6.4, 7.4], "RPBE": [4.5, 6.0, 7.1], "range": [1.2, 1.0, 0.8], "range_without_RPBE": [1.2, 1.0, 0.8]}}, "backward": {"rev-vdW-DF2_zero_point_change_to_the_top_eV": -0.02, "rev-vdW-DF2_prefactor_over_the_top_at_300_°C_per_s": "4.3e+12", "log10_rate_constant_per_s": {"rev-vdW-DF2": [4.0, 5.5, 6.6], "r²SCAN+rVV10": [3.3, 4.9, 6.1], "optB88-vdW": [4.2, 5.7, 6.7], "RPBE": [3.7, 5.3, 6.4], "range": [0.9, 0.8, 0.6], "range_without_RPBE": [0.9, 0.8, 0.6]}}}, "in_rev-vdW-DF2": {"apart": {"RuO*": "Ru to 5 Ru; O to 2 Ru", "Ru*": "Ru to 5 Ru", "O*": "O to 2 Ru"}, "along_the_path": {"before": {"eV_against_the_top_on_the_structures_mesh": -0.75, "parting_Ru1–O2_Å": 2.0, "bonded": "Ru to 5 Ru; O to 2 Ru"}, "top": {"eV_against_the_top_on_the_structures_mesh": 0.0, "parting_Ru1–O2_Å": 2.85, "bonded": "Ru to 5 Ru; O to 2 Ru"}, "after": {"eV_against_the_top_on_the_structures_mesh": -0.26, "parting_Ru1–O2_Å": 3.23, "bonded": "Ru to 5 Ru; O to 3 Ru"}}, "at_the_top": {"bonds_to_the_slab_Å": {"Ru1–Ru(s)": [2.48, 2.48, 2.55, 2.64, 2.64], "O2–Ru(s)": [1.96, 1.96]}, "bader_charge_e": -0.83, "bader_charges_e": {"Ru1": 0.02, "O2": -0.85}, "work_function_eV": {"clean": 4.87, "with_it": 4.95}, "d_band_centre_of_the_bonded_atoms_when_clean_eV": -1.45, "largest_move_of_a_slab_atom_Å": 0.12, "wavenumbers_cm-1": "199i 127 132 194 361 505", "structure_Å": "Ru1 0.00 0.00 0.55; O2 2.77 0.30 1.15; Ru(s) 0.15 -1.43 -1.47; Ru(s) -0.16 1.43 -1.47; Ru(s) -2.23 -0.24 -0.66; Ru(s) 2.29 -1.14 -0.09; Ru(s) 1.99 1.61 -0.09"}}, "run_times": ["a search for a fragment's poses with the learned potential PET-MAD (82 atoms): 142 s on 16 vCPUs (AMD EPYC).", "a search for a step's saddles with the learned potential PET-MAD (82 atoms): 747 s on 16 vCPUs (Intel Xeon).", "rev-vdW-DF2 search for a saddle and its ends in our DFT code, with the learned potential PET-MAD choosing the steps, 2 runs (82 atoms): 275 to 989 s each on 16 vCPUs (AMD EPYC, Intel Xeon).", "rev-vdW-DF2 relaxation of a slab in our DFT code (80 atoms): 45 s on 16 vCPUs (AMD EPYC).", "rev-vdW-DF2 single point on a slab in our DFT code, with a search for lower electronic states, 3 runs (80 to 82 atoms): 29 to 544 s each on 16 vCPUs (AMD EPYC, Intel Xeon).", "r²SCAN+rVV10 single point on a slab in our DFT code, with a search for lower electronic states, 2 runs (80 to 82 atoms): 156 to 197 s each on 16 vCPUs (AMD EPYC).", "optB88-vdW single point on a slab in our DFT code, with a search for lower electronic states, 2 runs (80 to 82 atoms): 54 to 142 s each on 16 vCPUs (AMD EPYC, Intel Xeon).", "RPBE single point on a slab in our DFT code, with a search for lower electronic states, 2 runs (80 to 82 atoms): 37 to 47 s each on 16 vCPUs (AMD EPYC).", "searches for saddles and their ends with a learned potential, and not DFT (82 atoms): 12 s on one shared H100.", "rev-vdW-DF2 force constants of an adsorbate by finite differences in our DFT code (82 atoms): 224 s on 16 vCPUs (AMD EPYC)."]}